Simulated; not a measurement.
{"formula": "Li8Nb2O9", "space_group": "P-1", "property": "point defect", "of": {"defect": "interstitial Nb"}, "method": {"name": "HSE06 supercell at one k-point, with the atoms held where r²SCAN left them after a search in PBEsol, and corrected for its size", "program": "VASP 6.6.1, with our DFT code for the band gap and the permittivities, and pydefect 0.10.1 for the correction"}, "notes": ["Charges from +5 to −1 were calculated, in a supercell of 152 atoms whose images lie 8.8 Å apart. There, at one mean-value k-point, away from Γ, VASP relaxed 24 defect structures with PBEsol, and then, with r²SCAN, the best at each charge that the defect held. A relaxation stops, often at its first step in the second functional, once it is predicted to gain under 4 meV more in the first or 8 meV in the second, and that gain is counted. One that runs out of steps may have up to 50 meV left. The size correction (after Kumagai and Oba) uses a static permittivity of 18 to 21 by axis.", "In such a compound of Nb, HSE06's gap may be too wide as well as too narrow, and the levels' depths err with it.", "The remaining notes are on the crystal's structure and ground state.", "In a wide-gap oxide of Ti, V, Nb, Ta, Mo or W, the gap in r²SCAN is typically 0 to 15% below the measured edge of absorption, by our tests."], "caution": "Some of these results are doubtful; see the notes after them.", "structure": {"cell": {"a": 5.845, "b": 8.763, "c": 15.144, "alpha": 87.15, "beta": 79.16, "gamma": 70.65}, "sites": [["Li", "2i", 0.0216, 0.1257, 0.0429], ["Li", "2i", 0.0672, 0.6216, 0.462], ["Li", "2i", 0.0913, 0.8776, 0.7368], ["Li", "2i", 0.0957, 0.4083, 0.1429], ["Li", "2i", 0.1705, 0.6239, 0.2383], ["Li", "2i", 0.1751, 0.8702, 0.5372], ["Li", "2i", 0.2056, 0.3732, 0.9605], ["Li", "2i", 0.2445, 0.909, 0.3459], ["Li", "2i", 0.2856, 0.6274, 0.0498], ["Li", "2i", 0.2897, 0.3758, 0.7625], ["Li", "2i", 0.3297, 0.1289, 0.4456], ["Li", "2i", 0.3684, 0.8394, 0.1599], ["Li", "2i", 0.416, 0.3789, 0.5235], ["Li", "2i", 0.4395, 0.8771, 0.9781], ["Li", "2i", 0.4496, 0.1246, 0.261], ["Li", "2i", 0.4741, 0.6589, 0.6483], ["Nb", "2i", 0.0065, 0.3735, 0.3498], ["Nb", "2i", 0.1413, 0.1245, 0.8565], ["Nb", "2i", 0.2426, 0.1274, 0.6385], ["Nb", "2i", 0.3924, 0.6237, 0.8553], ["O", "2i", 0.0229, 0.3555, 0.8567], ["O", "2i", 0.0367, 0.1369, 0.5546], ["O", "2i", 0.0422, 0.8739, 0.2523], ["O", "2i", 0.1005, 0.6342, 0.9404], ["O", "2i", 0.1034, 0.3764, 0.6574], ["O", "2i", 0.1302, 0.1431, 0.3436], ["O", "2i", 0.1462, 0.8877, 0.0629], ["O", "2i", 0.193, 0.6235, 0.7494], ["O", "2i", 0.2053, 0.3842, 0.4365], ["O", "2i", 0.2638, 0.8731, 0.8429], ["O", "2i", 0.2775, 0.6142, 0.5593], ["O", "2i", 0.3094, 0.3725, 0.2471], ["O", "2i", 0.3401, 0.113, 0.9437], ["O", "2i", 0.359, 0.8961, 0.643], ["O", "2i", 0.4217, 0.364, 0.0563], ["O", "2i", 0.4238, 0.1251, 0.7506], ["O", "2i", 0.4747, 0.8575, 0.441], ["O", "2i", 0.4882, 0.6059, 0.1558]], "relaxed_in": "r²SCAN", "starting_structure": "a calculated one from the Materials Project"}, "values": {"host_band_gap_eV": 4.94, "stable_charges": [5, 2, 1, 0], "transition_levels": [{"charges": "+5/+2", "above_valence_band_eV": 2.66, "below_conduction_band_eV": 2.28}, {"charges": "+2/+1", "above_valence_band_eV": 3.95, "below_conduction_band_eV": 0.99}, {"charges": "+1/0", "above_valence_band_eV": 4.27, "below_conduction_band_eV": 0.66}]}, "ground_state": {"method": "r²SCAN", "program": "our DFT code", "energy_above_hull_meV_per_atom": 0, "magnetic_order": "none"}, "notes_on_the_results": {"notes": ["VASP then ran HSE06 on six of the defect's structures and on the perfect cell, with the atoms held. Those are the states that were stable in r²SCAN or might become so, with any other spin that lay lowest in PBEsol but that neither of the two could hold, and the hybrid hasn't tested any other charge. The valence-band top is the perfect cell's highest level, moved by r²SCAN's step from its k-point to the true top, and the gap of 4.9 eV is HSE06's by our DFT code.", "As the Fermi level rises through the gap, the defect's charge goes from +5 to +2, then +1, then 0. (+5/+2) lies 2.66 eV above the valence-band top and 2.28 eV below the conduction-band bottom. It takes more than one electron at once (negative U), and there the charge +4 lies 0.34 eV higher and +3 lies 0.98 eV higher. (+2/+1) lies 3.95 eV above the valence-band top and 0.99 eV below the conduction-band bottom. (+1/0) lies 4.27 eV above the valence-band top and 0.66 eV below the conduction-band bottom. No negative state was found to be stable in the gap.", "Counting from the valence-band top, the study from r²SCAN's energies, in the same gap, has (+5/+2) at 2.65 eV; (+2/+1) at 3.87 eV; (+1/0) at 4.19 eV.", "At a charge of +2, with one unpaired electron and 77% of the atoms' spin on one Nb, it has 5 O at 1.97 to 2.24 Å, and one Li atom has moved 2.8 Å away from it. At a charge of +1, with two unpaired electrons and 75% of the atoms' spin on one Nb, it has 5 O at 2.07 to 2.23 Å, and one Li atom has moved 2.8 Å away from it. At a charge of +5, it has 5 O at 1.83 to 2.01 Å, and 2 Li atoms have moved 1.0 to 1.1 Å away from it. At a charge of 0, with three unpaired electrons and 73% of the atoms' spin on one Nb, it has 5 O at 2.14 to 2.25 Å, and one Li atom has moved 2.8 Å away from it.", "At a charge of +5, HSE06 leaves a force of 1.0 eV/Å, net of any in the perfect cell, on an atom, so that state might gain up to some tenths of an eV by relaxing.", "Where Nb has a partly filled d or f shell, its levels are less sure, since its structures and spins come from semilocal functionals, and a hybrid too can misplace such a shell. At a charge of +5 the correction for the cell's size is 2.3 eV. It takes the charge as a point, and hasn't been tested here at so high a charge, so what rests on that state is less sure than usual.", "Each charge's spin was chosen at a k-point that splits degenerate levels, and in PBEsol unless another came close there, so a higher one may be the true one. Only its likeliest places were calculated, so a lower one may have been missed. At a charge of +2, +1 and 0 it has pushed one Li so far that it may have taken that atom's site, and left that atom as the interstitial. The two may then cost less apart. Only the nearest neighbours are listed, so longer bonds may be left out."], "on_the_method": {"known_error": "This sort of defect wasn't checked systematically, but donors' levels deeper than 0.1 eV were 0.3 eV from measured ones on average, and anion vacancies' 0.5 eV."}}, "run_times": {"this_property": ["Our DFT code, r²SCAN single point (76 atoms, 16 k-points): 25 s on 4 vCPUs (Intel Xeon 6975P-C).", "Our DFT code, HSE06 single point with band energies (76 atoms, 12 k-points, bands at 3 k-points): 5.0 min on 32 vCPUs (Intel Xeon).", "Our DFT code, r²SCAN single point with band energies (76 atoms, 30 k-points, bands at 4 k-points): 11 s on 16 vCPUs (AMD EPYC).", "Our DFT code, r²SCAN DFPT Γ-point phonons, permittivity and Born charges with their ground state (76 atoms, 16 k-points, further k-points of its own for the field's response): 13 s on one H100 GPU.", "pydefect, finite-size charge corrections, 33 runs: 2 to 5 s each on 4 vCPUs, summing to 1.7 min.", "Its runs, timed or not, include those on the perfect crystal, and the semilocal search for the defect's structures."]}}